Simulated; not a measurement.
{"formula": "MgIn6Ga8", "space_group": "R-3", "property": "electric field gradients and quadrupole couplings", "method": {"name": "r²SCAN", "program": "dft", "known_error": "In our tests on 74 crystals, 83 quadrupole couplings of various elements lay typically 10% from the measured ones, and within 25% four times in five, though small ones can be far off."}, "notes": ["The gradients are for atoms at rest. Vzz is the tensor's principal value of largest size. A coupling is the size of eQVzz/h, for the isotope's tabulated quadrupole moment Q (Stone, IAEA, INDC(NDS)-0833, 2021). A site's number counts its element's sites in the structure's order.", "Spin–orbit coupling is left out, which can move the gradients at and beside In. In our tests it moved some heavy elements' by next to nothing, and Bi's in Bi₂Se₃ by over half."], "caution": "Some of these results are doubtful; see the notes after them.", "values": {"sites": {"Mg": {"Vzz_1e21_V_per_m2": 1.67, "asymmetry": 0.0, "isotope": "25Mg", "quadrupole_coupling_size_MHz": 8.04, "highest_NQR_line_MHz": 2.41}, "In": {"Vzz_1e21_V_per_m2": 3.46, "asymmetry": 0.9, "isotope": "115In", "quadrupole_coupling_size_MHz": 64.6, "highest_NQR_line_MHz": 10.0}, "Ga1": {"Vzz_1e21_V_per_m2": -3.49, "asymmetry": 0.0, "Vzz_axis": "along c (towards a neighbouring Ga)", "isotope": "69Ga", "quadrupole_coupling_size_MHz": 14.4, "highest_NQR_line_MHz": 7.21}, "Ga2": {"Vzz_1e21_V_per_m2": -4.55, "asymmetry": 0.4, "Vzz_axis": "at 20° to its shortest bond (to Ga)", "isotope": "69Ga", "quadrupole_coupling_size_MHz": 18.8, "highest_NQR_line_MHz": 9.66}}}, "structure": {"cell": {"a": 8.836, "c": 14.467}, "sites": [["Mg", "3a", 0, 0, 0], ["In", "18f", 0.1646, 0.2439, 0.1901], ["Ga", "6c", 0, 0, 0.4108], ["Ga", "18f", 0.0974, 0.7918, 0.6683]], "relaxed_in": "r²SCAN", "starting_structure": "a calculated one from the Alexandria database"}, "ground_state": {"method": "r²SCAN", "program": "dft", "energy_above_hull_meV_per_atom": 68, "magnetic_order": "none"}, "notes_on_the_results": {"notes": ["By Löwdin's projections, Ga1's p orbital along the axis of Vzz holds 0.66 electrons, and the two across it 0.59 each on average; Ga2's p orbital along the axis of Vzz holds 0.79 electrons, and the two across it 0.66 each on average. These counts move charge from anions to cations, so they compare only between sites with like neighbours, and to about 0.03 electron. In our tests an imbalance of under 0.2 electron followed the gradient poorly.", "At Mg and In, a coarser mesh of k-points may change the gradient by up to a quarter, or by 0.04 × 10²¹ V/m² where it is small.", "Where the asymmetry is near 1, Vzz's sign and axis say little.", "The remaining notes are on the crystal's structure and ground state.", "The crystal's relaxation moved far from the starting structure."]}, "run_times": {"this_property": ["r²SCAN single point with electric field gradients, 2 runs (15 atoms): 14 s (7×7×7 k-mesh) and 25 s (640 k-points) on 16 vCPUs (AMD EPYC).", "r²SCAN single point (15 atoms, 7×7×7 k-mesh): 27 s on 16 vCPUs (Intel Xeon).", "Together these used 18 vCPU-minutes."]}}